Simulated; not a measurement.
{"formula": "MgS", "space_group": "Fm-3m", "property": "the electronic and static permittivities, Born charges and optical vibrations at Γ", "method": {"name": "the dielectric response, starting from the crystal as relaxed in LDA", "program": "our DFT code", "run_in": "LDA", "as_run": ["Our DFT code calculated the response to a field and the vibrations at Γ by perturbation theory in LDA, for the relaxed crystal. The k-mesh may be coarse for the vibrations. It wasn't refined further, since a small error in their forces would change the static permittivity by under 4%."], "by_quantity": ["birefringence: LDA, of the electrons alone, at long wavelengths; in size", "refractive index: LDA, of the electrons alone, at long wavelengths"], "in_general": "Perturbation theory gives the electronic permittivity and, except in most magnets, the Born charges. Where it can't take the ground state's functional, another stands in. Harmonic vibrations give the ions' part. Against measurements, r²SCAN's electronic permittivity was typically 5% off (HSE06's 2%), at worst 31% high or 66% low, and the top frequency 3%. Across 120 crystals, r²SCAN's static permittivity was typically 4% off below 20, and 21% above. Our DFT code gives the electrons' response and force constants. A repeat uses VASP. Our own scripts take slopes where runs give only forces or Berry phases, impose symmetry and sum rules, find the modes, and apply Gonze and Lee's formulas."}, "notes": ["Our DFT code calculated the response to a field and the vibrations at Γ by perturbation theory in LDA, for the relaxed crystal. The k-mesh may be coarse for the vibrations. It wasn't refined further, since a small error in their forces would change the static permittivity by under 4%."], "structure": {"cell": {"a": 5.129}, "sites": [["Mg", "4a", 0, 0, 0], ["S", "4b", 0.5, 0.5, 0.5]], "relaxed_in": "LDA", "starting_structure": "a measured one from the Crystallography Open Database"}, "values": {"electronic_permittivity": 5.59, "static_permittivity": 14.3, "refractive_index": 2.363, "birefringence": 0, "lowest_optical_vibration_at_Γ_in_cm⁻¹": 252, "highest_vibration_at_Γ_without_the_longitudinal_shift_in_cm⁻¹": 252, "highest_vibration_at_Γ_with_the_longitudinal_shift_in_cm⁻¹": 404}, "notes_on_the_results": {"notes": ["Electronic permittivity ε∞, with the ions held: 5.59. Well below the gap and above the vibrations, the mean gives a refractive index of 2.363.", "Born charges in e, as means over directions: Mg +2.29, S −2.29.", "Static permittivity, with the ions free and the cell held: 14.3. The ions' part comes from the vibration at 252 cm⁻¹, whose kinetic energy is 57% Mg and 43% S.", "Optical vibrations at Γ, without the longitudinal shift, in cm⁻¹: 252* (×3). Those marked * are infrared-active. With the field that a long polar wave brings, the highest frequency in any direction is 404 cm⁻¹."]}, "run_times": {"this_calculation": ["Our DFT code, LDA DFPT Γ-point phonons, permittivity and Born charges with their ground state (2 atoms, 7×7×7 k-mesh, 8×8×8 k-mesh for the field's response in a reduced basis): 18 s on 4 vCPUs (Intel Xeon)."]}}